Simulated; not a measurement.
{"formula": "Tl2HgSnSe4", "space_group": "I-42m", "property": "large polarons", "method": {"name": "r²SCAN+rVV10, by Fröhlich's model and Feynman's solution of it, from the band masses, the Born charges and the vibrations at Γ, with the response to a field in r²SCAN", "program": "dft", "known_error": "In our tests on six simple semiconductors and halides, the electrons' coupling lay within 20% of the value that follows from measurements in five (listed by Devreese, arXiv:cond-mat/0004497) and was half of it in CuCl (whose measured phonon we took from memory), and holes, edges of d or f bands and compounds of Pb, Bi or Po weren't tested."}, "notes": ["Masses are in electron masses, at the polar phonons' energy from each band edge, and α is the Fröhlich coupling. The model leaves out short-range forces, which can trap a carrier whatever its α.", "Here k is in the reciprocal vectors of the cell that is given.", "The remaining notes are on the crystal's structure and ground state.", "Without spin–orbit coupling, a narrow gap in r²SCAN+rVV10 of a compound of Sb, Te, Hg or Tl can be too wide as well as too narrow."], "caution": "Some of these results are doubtful; see the notes after them.", "values": {"electron_frohlich_coupling": null, "electron_polaron_binding_meV": null, "electron_polaron_mass_m_e": null, "hole_frohlich_coupling": null, "hole_polaron_binding_meV": null, "hole_polaron_mass_m_e": null, "mean_longitudinal_polar_phonon_meV": null}, "structure": {"cell": {"a": 8.029, "c": 6.931}, "sites": [["Tl", "4c", 0, 0.5, 0], ["Hg", "2a", 0, 0, 0], ["Sn", "2b", 0, 0, 0.5], ["Se", "8i", 0.1749, 0.1749, 0.2681]], "relaxed_in": "r²SCAN+rVV10", "starting_structure": "a calculated one from the Materials Project"}, "ground_state": {"method": "r²SCAN+rVV10", "program": "dft", "energy_above_hull_meV_per_atom": 0, "magnetic_order": "none"}, "notes_on_the_results": {"notes": ["A polar vibration is so soft that the coupling depends on small errors in the forces. The lowest polar one lies at 25 cm⁻¹, and its kinetic energy is 61% Tl, 18% Se and 13% Hg. Adding (2.5 meV)² to the square of each vibration's energy changes the coupling by more than our limit of 8%.", "ε∞ is 9.26 and ε₀ is 26.7, and 1/ε∞ − 1/ε₀, as a mean over directions, is 0.0699. The longitudinal polar modes that screen most lie between 4 and 28 meV. One mean stands for them only roughly. Of all this, only ε∞ counts as a value.", "Electrons, at a point near k = (0.5, 0.5, 0.26): the conductivity mass is 0.24, and α uses ⟨√m⟩² = 0.24. Summed over the polar modes, α is 1.20, and with a mean phonon of 12 meV the length √(ħ/2mω) is 35.4 Å. The polaron is bound by 15.2 meV, and its mass is 0.30. Another valley at a point near k = (1, 0, 0.02), 0.14 eV further from the gap, is left out. None of these numbers for the electrons counts as a value, since they rest on that soft vibration.", "Holes, at the zone-boundary point k = (1, 0, 0): the conductivity mass is 0.48, and α uses ⟨√m⟩² = 0.53. Summed over the polar modes, α is 1.78, and with a mean phonon of 12 meV the length √(ħ/2mω) is 24.2 Å. The polaron is bound by 22.5 meV, and its mass is 0.70. With the band's anisotropy, the coupling is taken to add to the polaron's mass as α = 1.97 would in a round band. By direction and band, the masses run from about 0.36 to 1.4 or more, so one mass stands for them only roughly. None of these numbers for the holes counts as a value, since they rest on that soft vibration.", "Spin–orbit coupling is left out. Where an edge is made of the levels of Tl or Hg or Sn or Se, other than s levels, it can change that carrier's mass severalfold, and the other values change with the mass.", "With so narrow a calculated gap, ε∞ and a light band's mass can be far off, and the polarons' values with them."]}, "run_times": {"this_property": ["r²SCAN+rVV10 finite-difference Γ-point phonons with their ground state, 2 runs (8 atoms): 47 s (5×5×5 k-mesh) and 1.9 min (360 k-points) on 16 vCPUs (AMD EPYC).", "r²SCAN DFPT permittivity and Born charges with their ground state (8 atoms, 5×5×5 k-mesh, 7×7×7 k-mesh for the density and further k-points of its own for the field's response): 2.6 min on 4 vCPUs (Intel Xeon 6975P-C).", "r²SCAN+rVV10 single point with band energies (8 atoms, 5×5×5 k-mesh, bands at 99 k-points): 13 s on 16 vCPUs (AMD EPYC).", "r²SCAN+rVV10 single point with band energies, 3 runs (8 atoms, 5×5×5 k-mesh): from 10 s (bands at 3 k-points) to 22 s (bands at 49 k-points) on 4 vCPUs (AMD EPYC), summing to 43 s.", "Together these used 59 vCPU-minutes."]}}